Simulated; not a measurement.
{"material": "Nb₃Te on H-terminated diamond(001)", "family": "contacts to diamond", "design": {"semiconductor": "diamond", "face": "(001)", "contact": "Nb3Te", "termination": "H"}, "name": "Nb₃Te on H-terminated diamond(001)", "semiconductor": "diamond", "semiconductor_face": "(001)", "contact": "Nb3Te", "contact_structure": "relaxed from COD 1523365", "contact_space_group": "Pm-3n", "spin": "none, so any magnetic order is left out", "terminating_element": "H", "segregated_element": null, "method": "Periodic cells of alternating semiconductor and contact, each with two interfaces and its own orientation of the contact, which takes the strain. The learned potential PET-MAD chose each cell's endings and arrangement. Our DFT code then relaxed all but the semiconductor's middle in r²SCAN (PAW, 480 eV). A barrier joins r²SCAN's Fermi level to the bulk's HSE06 band edges through the electrostatic potential in that middle, with spin–orbit coupling in the valence edge. It and the interface energy are means of the cell's two interfaces. The interface energy is against the bulk semiconductor and the strained contact, whose strain energy is the learned potential's, at the chemical potentials given, which are in the middle of any range that is left free, and against the pure element for any added atoms. That with no reservoir has each cell at the potentials that favour it least, of those that the two crystals allow. A relaxation has settled once its forces are under 0.12 eV/Å and the next step promises under 0.03 eV, or once they are under 0.35 eV/Å and two steps have gained under 0.03 eV.", "check_against_measurements": {"summary": "This method failed its comparison with measurements on such contacts. Against published hole barriers of 38 contacts on bare or terminated diamond, it was 0.62 eV off (root mean square), and 0.31 eV too high on average. The difference between two contacts or terminations was 0.66 eV off, which ties with the 0.67 eV of predicting none. Compounds and interface energies are unchecked. That comparison came before terminated faces were made to keep their order, and a rerun of most of those cases was no better. The calculated gap is 5.30 eV, against a measured 5.47 (as quoted by Baumann and Nemanich, Journal of Applied Physics 83, 2072, 1998). So these values are this method's, and aren't known to be a real contact's.", "properties": {}}, "notes": ["with one cell, the barrier is that of the arrangement found, and another search could give a different one", "every interface is clean and at 0 K; the search lets the outer 3 to 4 Å of each crystal mix, which for a reactive metal can take up most or all of the contact, as that may be only 11 Å thick", "the search is short and can miss the lowest arrangement, and the barriers have no image lowering or band bending", "the k-mesh is shifted to leave out the zone's centre, so states at a band's very edge aren't sampled; a negative barrier means that the Fermi level lies in the band, and its size is rough", "VASP supplied the band edges' small steps from the k-mesh to the true extrema, and the spin–orbit shift", "each face has one terminating atom for each of its outer atoms, and the search favoured arrangements that keep that layer on it under the contact"], "caution": "Some of these results are doubtful; see the notes after them.", "electron_barrier_eV": 4.89, "hole_barrier_eV": 0.4, "hse06_band_gap_eV": 5.3, "interface_energy_J_per_m2": 0.3, "interface_energy_with_no_reservoir_J_per_m2": 0.5, "values_are": "means over the cells", "cells_without_a_result": 0, "barrier_standard_error_eV": 0.14, "barrier_standard_error_is": "from the 0.14 eV by which such a contact's cells usually scatter", "chemical_potentials_against_the_elements_eV": {"C": 0.0, "Nb": -0.15, "Te": -0.46}, "cells": [{"contact_face": "(110)", "contact_strains_percent": [1.4, -4.4], "area_angstrom2": 38.0, "formula": "C132H12Nb18Te8", "electron_barrier_eV": 4.89, "hole_barrier_eV": 0.4, "interface_energy_J_per_m2": 0.3, "k_mesh": [6, 4, 1], "largest_force_eV_per_angstrom": 0.245, "relaxation_settled": true, "thickest_mixed_layer_angstrom": 0.0, "contact_atoms": 26, "contact_atoms_over_3.6_angstrom_from_the_semiconductors": 26, "structure_from_the_learned_potential": {"lattice_angstrom": [[5.035, 0.0, 0.0], [0.0, 7.553, 0.0], [-2.479, 1.04, 38.184]], "species": ["Nb", "Nb", "Nb", "Nb", "Nb", "Nb", "Te", "Te", "H", "H", "H", "H", "H", "H", "C", "C", "C", "C", "C", "C", "C", "C", "C", "C", "C", "C", "C", "C", "C", "C", "C", "C", "C", "C", "C", "C", "C", "C", "C", "C", "C", "C", "C", "C", "C", "C", "C", "C", "C", "C", "C", "C", "C", "C", "C", "C", "C", "C", "C", "C", "C", "C", "C", "C", "C", "C", "C", "C", "C", "C", "C", "C", "C", "C", "C", "C", "C", "C", "C", "C", "C", "C", "C", "C", "C", "C", "C", "C", "C", "C", "C", "C", "C", "C", "C", "C", "C", "C", "C", "C", "C", "C", "C", "C", "C", "C", "C", "C", "C", "C", "C", "C", "C", "C", "C", "C", "C", "C", "C", "C", "C", "C", "C", "C", "C", "C", "C", "C", "C", "C", "C", "C", "C", "C", "C", "C", "C", "C", "C", "C", "C", "C", "C", "C", "C", "C", "H", "H", "H", "H", "H", "H", "Te", "Te", "Nb", "Nb", "Nb", "Nb", "Nb", "Nb", "Te", "Te", "Nb", "Nb", "Nb", "Nb", "Nb", "Nb", "Te", "Te"], "cartesian_positions_angstrom": [[2.498, 2.959, -15.772], [5.017, 4.79, -15.771], [1.24, 0.097, -14.925], [3.758, 0.097, -14.924], [5.016, 2.884, -14.011], [2.499, 4.863, -14.008], [2.499, 1.96, -12.958], [5.016, 5.786, -12.955], [1.252, 3.766, -9.819], [3.787, 1.251, -9.82], [3.803, 6.302, -9.826], [1.243, 6.295, -9.824], [1.247, 1.257, -9.818], [3.795, 3.78, -9.823], [0.805, 3.776, -8.822], [4.235, 6.3, -8.82], [0.812, 6.3, -8.821], [4.231, 1.251, -8.822], [0.808, 1.257, -8.819], [4.223, 3.78, -8.817], [3.874, 7.553, -8.009], [3.873, 5.04, -8.015], [1.165, 2.52, -8.013], [3.872, 2.514, -8.016], [1.166, 5.038, -8.014], [1.171, 7.558, -8.01], [2.523, 7.552, -7.197], [2.519, 2.517, -7.205], [2.521, 5.038, -7.206], [5.039, 7.556, -7.018], [5.035, 5.039, -7.024], [5.034, 2.519, -7.023], [2.522, 6.297, -6.274], [2.518, 3.779, -6.276], [2.519, 1.258, -6.274], [5.034, 1.258, -6.167], [0.002, 6.294, -6.167], [5.037, 3.779, -6.169], [3.762, 6.301, -5.332], [1.271, 3.78, -5.333], [3.763, 1.263, -5.33], [1.278, 6.295, -5.334], [3.765, 3.784, -5.335], [1.275, 1.259, -5.333], [3.764, 2.527, -4.45], [1.273, 2.518, -4.449], [1.272, 5.038, -4.448], [3.763, 7.557, -4.448], [3.763, 5.042, -4.448], [1.273, 7.554, -4.448], [2.518, 0.0, -3.561], [2.518, 2.518, -3.561], [2.518, 5.036, -3.561], [0.0, 0.0, -3.561], [0.0, 2.518, -3.561], [0.0, 5.036, -3.561], [2.518, 1.259, -2.67], [2.518, 3.777, -2.67], [2.518, 6.294, -2.67], [0.0, 1.259, -2.67], [0.0, 3.777, -2.67], [5.036, 6.294, -2.67], [3.777, 6.294, -1.78], [3.777, 1.259, -1.78], [3.777, 3.777, -1.78], [1.259, 6.294, -1.78], [1.259, 1.259, -1.78], [1.259, 3.777, -1.78], [3.777, 7.553, -0.89], [3.777, 2.518, -0.89], [3.777, 5.036, -0.89], [1.259, 7.553, -0.89], [1.259, 2.518, -0.89], [1.259, 5.036, -0.89], [0.0, 5.036, 0.0], [0.0, 0.0, 0.0], [0.0, 2.518, 0.0], [2.518, 5.036, 0.0], [2.518, 0.0, 0.0], [2.518, 2.518, 0.0], [0.0, 6.294, 0.89], [0.0, 1.259, 0.89], [0.0, 3.777, 0.89], [2.518, 6.294, 0.89], [2.518, 1.259, 0.89], [2.518, 3.777, 0.89], [1.259, 3.777, 1.78], [1.259, 6.294, 1.78], [1.259, 1.259, 1.78], [3.777, 3.777, 1.78], [3.777, 6.294, 1.78], [3.777, 1.259, 1.78], [1.259, 5.036, 2.67], [1.259, 7.553, 2.67], [1.259, 2.518, 2.67], [3.777, 5.036, 2.67], [3.777, 7.553, 2.67], [3.777, 2.518, 2.67], [2.518, 2.518, 3.561], [2.518, 5.036, 3.561], [2.518, 0.0, 3.561], [5.036, 2.518, 3.561], [5.036, 5.036, 3.561], [5.036, 0.0, 3.561], [2.517, 6.299, 4.447], [2.517, 3.776, 4.442], [2.517, 1.256, 4.445], [5.036, 3.777, 4.452], [5.035, 1.258, 4.456], [0.0, 6.295, 4.452], [3.763, 3.776, 5.332], [1.272, 3.776, 5.333], [1.273, 6.294, 5.34], [3.761, 1.258, 5.338], [3.762, 6.292, 5.336], [1.272, 1.253, 5.339], [1.274, 5.033, 6.229], [3.761, 2.52, 6.225], [3.762, 5.029, 6.224], [3.762, -0.003, 6.225], [1.273, -0.005, 6.228], [1.272, 2.52, 6.228], [5.037, 5.027, 7.06], [5.03, 2.518, 7.063], [5.036, -0.005, 7.067], [2.52, 5.031, 7.17], [2.52, 2.516, 7.169], [2.516, 7.548, 7.17], [5.032, 1.258, 7.915], [5.036, 6.285, 7.915], [5.03, 3.773, 7.918], [2.518, 1.262, 8.095], [2.517, 3.772, 8.097], [2.519, 6.285, 8.091], [3.871, 1.258, 8.909], [1.16, 1.26, 8.904], [3.867, 3.772, 8.909], [1.166, 6.288, 8.901], [3.87, 6.283, 8.903], [1.162, 3.771, 8.904], [0.806, 5.03, 9.712], [4.223, -0.005, 9.71], [4.22, 5.035, 9.718], [4.215, 2.514, 9.716], [0.808, -0.004, 9.706], [0.802, 2.512, 9.716], [1.231, 5.03, 10.718], [3.794, -0.012, 10.716], [1.235, -0.004, 10.711], [1.243, 2.519, 10.715], [3.771, 2.508, 10.713], [3.796, 5.04, 10.718], [0.019, 6.831, 13.879], [2.534, 3.004, 13.881], [0.018, 3.926, 14.928], [2.537, 5.914, 14.932], [3.796, 1.14, 15.847], [1.279, 1.142, 15.847], [0.02, 5.834, 16.692], [2.538, 4.004, 16.694], [0.021, 3.04, 17.692], [2.538, 6.797, 17.693], [2.538, 2.069, 18.6], [0.02, 0.212, 18.601], [3.796, 4.917, 19.554], [1.278, 4.917, 19.555], [0.02, 2.065, 20.506], [2.538, 0.214, 20.507], [0.021, 6.794, 21.417], [2.537, 3.038, 21.416]]}, "structure_relaxed_in_r2scan": {"lattice_angstrom": [[5.035, 0.0, 0.0], [0.0, 7.553, 0.0], [-2.483, 1.054, 38.167]], "species": ["Nb", "Nb", "Nb", "Nb", "Nb", "Nb", "Te", "Te", "H", "H", "H", "H", "H", "H", "C", "C", "C", "C", "C", "C", "C", "C", "C", "C", "C", "C", "C", "C", "C", "C", "C", "C", "C", "C", "C", "C", "C", "C", "C", "C", "C", "C", "C", "C", "C", "C", "C", "C", "C", "C", "C", "C", "C", "C", "C", "C", "C", "C", "C", "C", "C", "C", "C", "C", "C", "C", "C", "C", "C", "C", "C", "C", "C", "C", "C", "C", "C", "C", "C", "C", "C", "C", "C", "C", "C", "C", "C", "C", "C", "C", "C", "C", "C", "C", "C", "C", "C", "C", "C", "C", "C", "C", "C", "C", "C", "C", "C", "C", "C", "C", "C", "C", "C", "C", "C", "C", "C", "C", "C", "C", "C", "C", "C", "C", "C", "C", "C", "C", "C", "C", "C", "C", "C", "C", "C", "C", "C", "C", "C", "C", "C", "C", "C", "C", "C", "C", "H", "H", "H", "H", "H", "H", "Te", "Te", "Nb", "Nb", "Nb", "Nb", "Nb", "Nb", "Te", "Te", "Nb", "Nb", "Nb", "Nb", "Nb", "Nb", "Te", "Te"], "cartesian_positions_angstrom": [[2.502, 2.956, -15.755], [5.019, 4.772, -15.755], [1.243, 0.087, -14.9], [3.761, 0.087, -14.9], [5.019, 2.849, -13.991], [2.502, 4.878, -13.991], [2.502, 1.965, -12.951], [5.02, 5.762, -12.954], [1.236, 3.779, -9.844], [3.797, 1.253, -9.846], [3.795, 6.296, -9.843], [1.235, 6.299, -9.844], [1.233, 1.259, -9.84], [3.798, 3.778, -9.838], [0.809, 3.777, -8.837], [4.222, 6.294, -8.836], [0.808, 6.296, -8.837], [4.221, 1.255, -8.838], [0.806, 1.259, -8.834], [4.224, 3.778, -8.831], [3.864, 7.552, -8.025], [3.864, 5.037, -8.022], [1.166, 2.519, -8.025], [3.868, 2.515, -8.026], [1.164, 5.037, -8.025], [1.168, 7.554, -8.026], [2.516, 7.554, -7.212], [2.517, 2.518, -7.214], [2.513, 5.034, -7.212], [5.034, 7.556, -7.034], [5.033, 5.037, -7.028], [5.034, 2.522, -7.03], [2.516, 6.295, -6.285], [2.516, 3.776, -6.283], [2.518, 1.26, -6.286], [5.034, 1.261, -6.179], [-0.003, 6.298, -6.178], [5.032, 3.778, -6.174], [3.761, 6.29, -5.341], [1.269, 3.774, -5.338], [3.762, 1.255, -5.341], [1.269, 6.29, -5.343], [3.761, 3.772, -5.336], [1.272, 1.255, -5.342], [3.764, 2.511, -4.451], [1.272, 2.513, -4.452], [1.274, 5.033, -4.451], [3.763, 7.549, -4.453], [3.762, 5.033, -4.451], [1.273, 7.549, -4.454], [2.518, 0.0, -3.561], [2.518, 2.518, -3.561], [2.518, 5.036, -3.561], [0.0, 0.0, -3.561], [0.0, 2.518, -3.561], [0.0, 5.036, -3.561], [2.518, 1.259, -2.67], [2.518, 3.777, -2.67], [2.518, 6.294, -2.67], [0.0, 1.259, -2.67], [0.0, 3.777, -2.67], [5.036, 6.294, -2.67], [3.777, 6.294, -1.78], [3.777, 1.259, -1.78], [3.777, 3.777, -1.78], [1.259, 6.294, -1.78], [1.259, 1.259, -1.78], [1.259, 3.777, -1.78], [3.777, 7.553, -0.89], [3.777, 2.518, -0.89], [3.777, 5.036, -0.89], [1.259, 7.553, -0.89], [1.259, 2.518, -0.89], [1.259, 5.036, -0.89], [0.0, 5.036, 0.0], [0.0, 0.0, 0.0], [0.0, 2.518, 0.0], [2.518, 5.036, 0.0], [2.518, 0.0, 0.0], [2.518, 2.518, 0.0], [0.0, 6.294, 0.89], [0.0, 1.259, 0.89], [0.0, 3.777, 0.89], [2.518, 6.294, 0.89], [2.518, 1.259, 0.89], [2.518, 3.777, 0.89], [1.259, 3.777, 1.78], [1.259, 6.294, 1.78], [1.259, 1.259, 1.78], [3.777, 3.777, 1.78], [3.777, 6.294, 1.78], [3.777, 1.259, 1.78], [1.259, 5.036, 2.67], [1.259, 7.553, 2.67], [1.259, 2.518, 2.67], [3.777, 5.036, 2.67], [3.777, 7.553, 2.67], [3.777, 2.518, 2.67], [2.518, 2.518, 3.561], [2.518, 5.036, 3.561], [2.518, 0.0, 3.561], [5.036, 2.518, 3.561], [5.036, 5.036, 3.561], [5.036, 0.0, 3.561], [2.517, 6.295, 4.444], [2.52, 3.776, 4.442], [2.519, 1.259, 4.445], [5.035, 3.777, 4.456], [5.038, 1.259, 4.46], [0.0, 6.294, 4.458], [3.761, 3.78, 5.337], [1.276, 3.781, 5.334], [1.275, 6.295, 5.34], [3.761, 1.263, 5.341], [3.76, 6.296, 5.338], [1.278, 1.26, 5.343], [1.272, 5.035, 6.229], [3.764, 2.523, 6.226], [3.759, 5.038, 6.225], [3.764, 0.002, 6.228], [1.275, -0.0, 6.231], [1.275, 2.524, 6.229], [5.032, 5.042, 7.061], [5.035, 2.523, 7.063], [5.037, 0.006, 7.067], [2.518, 5.038, 7.174], [2.522, 2.523, 7.174], [2.52, 7.557, 7.176], [5.038, 1.266, 7.916], [5.038, 6.299, 7.915], [5.036, 3.783, 7.912], [2.521, 1.265, 8.101], [2.518, 3.78, 8.103], [2.521, 6.296, 8.099], [3.871, 1.268, 8.908], [1.17, 1.261, 8.907], [3.87, 3.78, 8.905], [1.17, 6.295, 8.906], [3.871, 6.3, 8.908], [1.167, 3.783, 8.906], [0.809, 5.039, 9.721], [4.229, 0.007, 9.714], [4.222, 5.04, 9.718], [4.226, 2.525, 9.72], [0.813, 0.002, 9.714], [0.81, 2.521, 9.713], [1.233, 5.04, 10.729], [3.802, 0.006, 10.72], [1.237, -0.001, 10.722], [1.239, 2.521, 10.718], [3.797, 2.523, 10.726], [3.8, 5.044, 10.727], [0.019, 6.816, 13.891], [2.536, 3.019, 13.892], [0.018, 3.904, 14.932], [2.537, 5.934, 14.932], [3.795, 1.142, 15.839], [1.278, 1.142, 15.84], [0.019, 5.827, 16.695], [2.536, 4.01, 16.695], [0.019, 3.024, 17.688], [2.536, 6.813, 17.688], [2.536, 2.094, 18.599], [0.019, 0.189, 18.6], [3.795, 4.918, 19.553], [1.278, 4.918, 19.554], [0.019, 2.094, 20.508], [2.536, 0.189, 20.508], [0.019, 6.812, 21.42], [2.536, 3.024, 21.419]]}}], "notes_on_the_results": {"notes": ["at hole barriers under 0.59 eV the Fermi level is inside r²SCAN's own valence band, whose holes may hold the barrier up", "the search could add or remove atoms at the chemical potentials given, as if from a reservoir, and the interface energy includes what that gained; had the two crystals been their only source, with pure elements left over, the same cells would give 0.50 J/m², or less if those elements reacted in turn"]}, "run_times": ["structure search with the learned potential PET-MAD, 2 runs (114 to 170 atoms): 1,201 to 1,587 s each on 16 vCPUs (AMD EPYC).", "r²SCAN relaxation in our DFT code (170 atoms): 385 s on 16 vCPUs (Intel Xeon).", "r²SCAN single point in our DFT code (170 atoms): 642 s on 16 vCPUs (Intel Xeon)."]}